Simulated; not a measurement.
{"formula": "TeO2", "space_group": "Pbca", "property": "lattice thermal conductivity", "of": {"temperature_K": 300}, "method": {"name": "the phonons' Boltzmann equation with three-phonon, four-phonon and isotope scattering, and wave-like tunnelling between branches, on forces from r²SCAN+rVV10", "program": "The DFT code, phono3py 4.13 and FourPhonon 1.3, with our own scripts for the force constants", "known_error": "Our test against measurement left out runs that failed such a check."}, "notes": ["An element's sites are numbered in the order in which the structure lists them.", "Wavevectors q are in the reciprocal axes of the conventional cell.", "The values leave out spin–orbit coupling.", "The remaining notes are on the crystal's structure and ground state.", "A crystal with this formula and space group has been made, but this one began from another, predicted structure, and needn't have the same arrangement of atoms.", "The gap in r²SCAN+rVV10 is typically 20 to 30% too narrow, by our tests."], "caution": "Some of these results are doubtful; see the notes after them.", "values": {"conductivity_W_per_m_K": null}, "structure": {"cell": {"a": 5.21, "b": 13.784, "c": 5.105}, "sites": [["Te", "8c", 0.1869, 0.1276, 0.0755], ["O", "8c", 0.0171, 0.2076, 0.3325], ["O", "8c", 0.1375, 0.5476, 0.3272]], "relaxed_in": "r²SCAN+rVV10", "starting_structure": "a calculated one from the Alexandria database"}, "ground_state": {"method": "r²SCAN+rVV10", "program": "dft", "energy_above_hull_meV_per_atom": 9, "magnetic_order": "none"}, "notes_on_the_results": {"notes": ["The conductivity isn't settled, since the mesh of phonons is too coarse for it.", "The solution itself came to 4.97 W/(m K), as a mean over directions. That and the figures below may be far off, and count as no values. The force constants were fitted to the forces in 58 randomly displaced supercells, with Born charges found by perturbation theory with r²SCAN.", "By direction, the solution came to 10.1 W/(m K) along a, 2.74 along b and 2.09 along c. Across weak bonds the value is the least sure: in three layered crystals, other random supercells moved it by 11 to 24%, and the ratio of the best direction to the worst by up to 37%.", "The heat capacity is 2.08 MJ/(m³ K). In displacements as large as classical thermal motion's, the cubic forces are 13% of the harmonic ones. The strongest bonds set that figure, which says little of a loosely held atom. Over all the modes, most of which carry little heat, the phonons' widths are on average 2.0% of their frequencies. Four-phonon collisions make 9% of the scattering of those that carry the heat.", "Half of the heat is carried by phonons below 47 cm⁻¹, and nine tenths below 251, in a spectrum that reaches 718. Half is carried by free paths of over 29 nm, in modes that hold 1.7% of the heat capacity. Half is carried by phonons that are faster than 2.2 km/s, and half by those that live longer than 12 ps. These medians follow whichever modes still carry the heat, so more scattering can raise them. Those figures are of the mean over directions. In the worst one, half of the heat is carried by modes that hold 1.1% of the heat capacity, and the carriers' velocities have a median component that way of 1.0 km/s, and their lifetimes a median of 13 ps. In the best, those are 1.0%, 2.5 km/s and 12 ps.", "By frequency, in steps of 50 cm⁻¹ from zero, the shares of the heat are 55, 28, 1, 3, 2, 4 and 2%, with 4% above 350. By branch, counted from the lowest at each wavevector, the first 6 carry 10, 10, 19, 15, 9 and 4%, and the other 66 together 33%.", "These are the 8 modes with the largest shares of the heat on this mesh of 243 wavevectors, each with its number of equivalent wavevectors, its frequency, speed and lifetime, and their joint share: branch 3 at q = (1/9, 0, 1/9), ×4, 39 cm⁻¹, 4.6 km/s, 52 ps, 6.5%; branch 3 at q = (1/9, 0, 0), ×2, 38 cm⁻¹, 4.9 km/s, 62 ps, 5.0%; branch 4 at q = (1/9, 1/3, 0), ×4, 40 cm⁻¹, 4.5 km/s, 26 ps, 3.6%; branch 4 at q = (1/9, 1/3, 1/9), ×8, 42 cm⁻¹, 3.9 km/s, 20 ps, 3.5%; branch 5 at q = (1/9, 1/3, 1/9), ×8, 44 cm⁻¹, 3.7 km/s, 19 ps, 2.3%; branch 2 at q = (1/9, 1/3, 0), ×4, 29 cm⁻¹, 2.9 km/s, 28 ps, 1.5%; branch 4 at q = (1/9, 1/3, 2/9), ×8, 47 cm⁻¹, 3.4 km/s, 15 ps, 1.5%; branch 4 at q = (0, 1/3, 0), ×2, 29 cm⁻¹, 3.3 km/s, 32 ps, 1.4%. The modes nearest Γ also stand for the longer waves that the mesh misses, so their shares, and those of the lowest frequencies, depend on the mesh.", "It would be 11% higher without four-phonon scattering, 1% higher with one isotope of each element, and 4% lower by relaxation times, which treat every collision as resisting the flow. Tunnelling between modes gives 5% of it, or 0.26 W/(m K), which is left out of the shares of the heat above. Our own correction for the longest sound waves, which phono3py's mesh samples poorly, gives 10% of the conductivity. In grains of 100 nm, whose walls scatter every phonon, it is 3.55 W/(m K), or 71% as much. Of the heat in those grains, tunnelling aside, half is carried below 56 cm⁻¹ and nine tenths below 284, and the lowest three branches carry 32%. With the bulk crystal's tunnelling, the conductivity within such a grain is 6.94 W/(m K) along a, 2.09 along b and 1.60 along c. Tunnelling isn't calculated again for the mean values without four-phonon scattering, with one isotope of each element and in grains, but is held at 0.26 W/(m K).", "By the fitted force constants, the lowest optical mode at Γ is 23 cm⁻¹, moving the atoms mostly along a, with 74% of its kinetic energy on Te and 26% on O (14% on O1 and 12% on O2); and the lowest mode of the waves that double the cell, at q = (0, 1/2, 0), is 18 cm⁻¹, moving the atoms mostly along a, with 78% of its kinetic energy on Te and 22% on O (11% on O1 and 11% on O2). Under 40 cm⁻¹ the fit can be off by tens of cm⁻¹, and can hide a weak instability.", "A separate calculation of its harmonic spectrum, by frozen waves, found no imaginary mode at its own wavevectors.", "The remaining notes are on the crystal's structure and ground state.", "The crystal lies 9 meV per atom above another structure of this formula, a measured one (COD 1530871) in space group P4_32_12, whose strongest bonds, judged by their lengths, form a three-dimensional network."]}, "run_times": {"this_property": ["Drawing of randomly displaced supercells: 2 s on 4 vCPUs (Intel Xeon).", "r²SCAN+rVV10 single point, 62 runs: from 9 s (72 atoms, 4 k-points) to 48 s (120 atoms, 2×2×2 k-mesh) on 16 vCPUs (AMD EPYC), summing to 19 min.", "r²SCAN DFPT permittivity and Born charges with their ground state (24 atoms, 32 k-points, further k-points of its own for the field's response): 25 s on 16 vCPUs (AMD EPYC).", "phono3py and FourPhonon, phonon Boltzmann transport with three-phonon scattering and randomly sampled four-phonon processes, after a fit of force constants to given forces (24 atoms, 243 three-phonon q-points): 5.9 min on 16 vCPUs (Intel Xeon).", "Together these used 6.6 vCPU-hours."]}}